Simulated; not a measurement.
{"series": "Sn in Ge", "what_changes": "the dopant's concentration, and with it the shape of its ordered array", "about": "These values are gathered from the members' own records, and the series may have further members that aren't given here. A pair of members is compared in the methods that have both. The methods disagree on it if two put it in opposite orders, each by more than any stated margin, and it's otherwise too close to tell if one is within that margin. Signs are counted likewise. A percentage is null where the mean size is within the margin. Agreement between methods doesn't show that they're right.", "quantities": [{"quantity": "free electrons for each dopant, with holes negative", "methods_and_checks": ["Plane-wave PAW calculations in VASP 6.6.1 (our patched build) of ordered supercells with the undoped lattice, on r²SCAN's structures (with rVV10 in a layered host), with no spin–orbit coupling. Our own script unfolds their bands onto the host's."], "members": [{"member": "0.463% of the Ge sites (2.0×10²⁰ cm⁻³)", "note": "In r²SCAN and TASK other states lie between the host's edges, so the cell's own gap is narrower. In r²SCAN and TASK the undoped host has a valley further into the gap than the edge that is followed.", "r²SCAN": 0.0, "TASK": 0.0, "LAK": 0.0}, {"member": "0.781% of the Ge sites (3.4×10²⁰ cm⁻³)", "note": "In HSE06, r²SCAN and TASK other states lie between the host's edges, so the cell's own gap is narrower. In HSE06, r²SCAN and TASK the undoped host has a valley further into the gap than the edge that is followed.", "HSE06": 0.0, "r²SCAN": 0.0, "TASK": 0.0, "LAK": 0.0}, {"member": "1.56% of the Ge sites (6.8×10²⁰ cm⁻³)", "note": "In HSE06, r²SCAN and TASK other states lie between the host's edges, so the cell's own gap is narrower. In HSE06, r²SCAN and TASK the undoped host has a valley further into the gap than the edge that is followed.", "HSE06": 0.0, "r²SCAN": 0.0, "TASK": 0.0, "LAK": 0.0}, {"member": "1.85% of the Ge sites (8.1×10²⁰ cm⁻³)", "note": "In r²SCAN and TASK other states lie between the host's edges, so the cell's own gap is narrower. In HSE06, r²SCAN and TASK the undoped host has a valley further into the gap than the edge that is followed.", "HSE06": 0.0, "r²SCAN": 0.0, "TASK": 0.0, "LAK": 0.0}, {"member": "3.12% of the Ge sites (1.4×10²¹ cm⁻³)", "note": "In TASK other states lie between the host's edges, so the cell's own gap is narrower. In HSE06, r²SCAN and TASK the undoped host has a valley further into the gap than the edge that is followed.", "HSE06": 0.0, "r²SCAN": 0.0, "TASK": 0.0, "LAK": 0.0}], "agreement": {"margin": 0.15, "all methods": {"on_each_member's_sign": {"agree": 0, "disagree": 0, "too_close_to_tell": 5}, "on_each_pair's_order": {"agree": 0, "disagree": 0, "too_close_to_tell": 10}}, "TASK against r²SCAN": {"on_each_member's_sign": {"agree": 0, "disagree": 0, "too_close_to_tell": 5}, "on_each_pair's_order": {"agree": 0, "disagree": 0, "too_close_to_tell": 10}, "mean_difference": 0.0, "mean_absolute_difference_as_percent_of_the_mean_size": null, "mean_absolute_difference_in_changes_between_members_as_percent_of_their_mean_size": null}, "LAK against r²SCAN": {"on_each_member's_sign": {"agree": 0, "disagree": 0, "too_close_to_tell": 5}, "on_each_pair's_order": {"agree": 0, "disagree": 0, "too_close_to_tell": 10}, "mean_difference": 0.0, "mean_absolute_difference_as_percent_of_the_mean_size": null, "mean_absolute_difference_in_changes_between_members_as_percent_of_their_mean_size": null}, "HSE06 against r²SCAN": {"on_each_member's_sign": {"agree": 0, "disagree": 0, "too_close_to_tell": 4}, "on_each_pair's_order": {"agree": 0, "disagree": 0, "too_close_to_tell": 6}, "mean_difference": 0.0, "mean_absolute_difference_as_percent_of_the_mean_size": null, "mean_absolute_difference_in_changes_between_members_as_percent_of_their_mean_size": null}}}, {"quantity": "the gap between the cell's own filled and empty bands, at the undoped lattice, in eV", "methods_and_checks": ["Plane-wave PAW calculations in VASP 6.6.1 (our patched build) of ordered supercells with the undoped lattice, on r²SCAN's structures (with rVV10 in a layered host), with no spin–orbit coupling. Our own script unfolds their bands onto the host's. It's over the k-points that were run, and counts the dopant's own bands. It's negative where they overlap, and isn't given where the carriers are clearly free or a band is partly filled."], "members": [{"member": "0.463% of the Ge sites (2.0×10²⁰ cm⁻³)", "note": "In r²SCAN and TASK other states lie between the host's edges, so the cell's own gap is narrower. In r²SCAN and TASK the undoped host has a valley further into the gap than the edge that is followed.", "r²SCAN": 0.39, "TASK": 0.71, "LAK": 0.747}, {"member": "0.781% of the Ge sites (3.4×10²⁰ cm⁻³)", "note": "In HSE06, r²SCAN and TASK other states lie between the host's edges, so the cell's own gap is narrower. In HSE06, r²SCAN and TASK the undoped host has a valley further into the gap than the edge that is followed.", "HSE06": 0.683, "r²SCAN": 0.377, "TASK": 0.699, "LAK": 0.74}, {"member": "1.56% of the Ge sites (6.8×10²⁰ cm⁻³)", "note": "In HSE06, r²SCAN and TASK other states lie between the host's edges, so the cell's own gap is narrower. In HSE06, r²SCAN and TASK the undoped host has a valley further into the gap than the edge that is followed.", "HSE06": 0.66, "r²SCAN": 0.359, "TASK": 0.678, "LAK": 0.727}, {"member": "1.85% of the Ge sites (8.1×10²⁰ cm⁻³)", "note": "In r²SCAN and TASK other states lie between the host's edges, so the cell's own gap is narrower. In HSE06, r²SCAN and TASK the undoped host has a valley further into the gap than the edge that is followed.", "HSE06": 0.698, "r²SCAN": 0.368, "TASK": 0.686, "LAK": 0.743}, {"member": "3.12% of the Ge sites (1.4×10²¹ cm⁻³)", "note": "In TASK other states lie between the host's edges, so the cell's own gap is narrower. In HSE06, r²SCAN and TASK the undoped host has a valley further into the gap than the edge that is followed.", "HSE06": 0.686, "r²SCAN": 0.4, "TASK": 0.725, "LAK": 0.702}], "agreement": {"margin": 0.01, "all methods": {"on_each_member's_sign": {"agree": 5, "disagree": 0}, "on_each_pair's_order": {"agree": 2, "disagree": 5, "too_close_to_tell": 3}}, "TASK against r²SCAN": {"on_each_member's_sign": {"agree": 5, "disagree": 0}, "on_each_pair's_order": {"agree": 7, "disagree": 0, "too_close_to_tell": 3}, "mean_difference": 0.321, "mean_absolute_difference_as_percent_of_the_mean_size": 84.7, "mean_absolute_difference_in_changes_between_members_as_percent_of_their_mean_size": 16.3}, "LAK against r²SCAN": {"on_each_member's_sign": {"agree": 5, "disagree": 0}, "on_each_pair's_order": {"agree": 2, "disagree": 3, "too_close_to_tell": 5}, "mean_difference": 0.353, "mean_absolute_difference_as_percent_of_the_mean_size": 93.2, "mean_absolute_difference_in_changes_between_members_as_percent_of_their_mean_size": 151.0}, "HSE06 against r²SCAN": {"on_each_member's_sign": {"agree": 4, "disagree": 0}, "on_each_pair's_order": {"agree": 2, "disagree": 1, "too_close_to_tell": 3}, "mean_difference": 0.306, "mean_absolute_difference_as_percent_of_the_mean_size": 81.3, "mean_absolute_difference_in_changes_between_members_as_percent_of_their_mean_size": 103.8}}}, {"quantity": "the change in the gap between the host's band edges, at the undoped lattice, in eV", "methods_and_checks": ["Plane-wave PAW calculations in VASP 6.6.1 (our patched build) of ordered supercells with the undoped lattice, on r²SCAN's structures (with rVV10 in a layered host), with no spin–orbit coupling. Our own script unfolds their bands onto the host's. None of these functionals has the carriers' dynamical screening, which narrows a real doped crystal's gap, and only the hybrid has part of their exchange. The gap's narrowing by carriers missed our check: for Si in β-Ga₂O₃ and Zn in GaAs, HSE06 gave only about 12% of that inferred from measurements, and the meta-GGAs about 5%. It missed our check on the differences between one host's dopants. The array's shape matters. For 147 dopants in two shapes of cell, scaled to one concentration, r²SCAN's change of gap differed by a median of 0.012 eV (28% of it), and for one in ten by over 0.04 eV, or more than its own size. The edges are the host's own, at Γ and at L, and each is the mean of any states that the dopant splits, at one k-point of the cell. Its own states, a split-off one or another valley may lie further into the gap."], "members": [{"member": "0.463% of the Ge sites (2.0×10²⁰ cm⁻³)", "note": "In r²SCAN and TASK other states lie between the host's edges, so the cell's own gap is narrower. In r²SCAN and TASK the undoped host has a valley further into the gap than the edge that is followed.", "r²SCAN": 0.0, "TASK": -0.001, "LAK": 0.0}, {"member": "0.781% of the Ge sites (3.4×10²⁰ cm⁻³)", "note": "In HSE06, r²SCAN and TASK other states lie between the host's edges, so the cell's own gap is narrower. In HSE06, r²SCAN and TASK the undoped host has a valley further into the gap than the edge that is followed.", "HSE06": -0.002, "r²SCAN": -0.003, "TASK": -0.005, "LAK": -0.004}, {"member": "1.56% of the Ge sites (6.8×10²⁰ cm⁻³)", "note": "In HSE06, r²SCAN and TASK other states lie between the host's edges, so the cell's own gap is narrower. In HSE06, r²SCAN and TASK the undoped host has a valley further into the gap than the edge that is followed.", "HSE06": -0.002, "r²SCAN": -0.002, "TASK": -0.005, "LAK": -0.005}, {"member": "1.85% of the Ge sites (8.1×10²⁰ cm⁻³)", "note": "In r²SCAN and TASK other states lie between the host's edges, so the cell's own gap is narrower. In HSE06, r²SCAN and TASK the undoped host has a valley further into the gap than the edge that is followed.", "HSE06": -0.006, "r²SCAN": -0.007, "TASK": -0.012, "LAK": -0.01}, {"member": "3.12% of the Ge sites (1.4×10²¹ cm⁻³)", "note": "In TASK other states lie between the host's edges, so the cell's own gap is narrower. In HSE06, r²SCAN and TASK the undoped host has a valley further into the gap than the edge that is followed.", "HSE06": 0.001, "r²SCAN": -0.002, "TASK": -0.007, "LAK": -0.007}], "agreement": {"margin": 0.01, "all methods": {"on_each_member's_sign": {"agree": 0, "disagree": 0, "too_close_to_tell": 5}, "on_each_pair's_order": {"agree": 0, "disagree": 0, "too_close_to_tell": 10}}, "TASK against r²SCAN": {"on_each_member's_sign": {"agree": 0, "disagree": 0, "too_close_to_tell": 5}, "on_each_pair's_order": {"agree": 0, "disagree": 0, "too_close_to_tell": 10}, "mean_difference": -0.0032, "mean_absolute_difference_as_percent_of_the_mean_size": null, "mean_absolute_difference_in_changes_between_members_as_percent_of_their_mean_size": null}, "LAK against r²SCAN": {"on_each_member's_sign": {"agree": 0, "disagree": 0, "too_close_to_tell": 5}, "on_each_pair's_order": {"agree": 0, "disagree": 0, "too_close_to_tell": 10}, "mean_difference": -0.0024, "mean_absolute_difference_as_percent_of_the_mean_size": null, "mean_absolute_difference_in_changes_between_members_as_percent_of_their_mean_size": null}, "HSE06 against r²SCAN": {"on_each_member's_sign": {"agree": 0, "disagree": 0, "too_close_to_tell": 4}, "on_each_pair's_order": {"agree": 0, "disagree": 0, "too_close_to_tell": 6}, "mean_difference": 0.00125, "mean_absolute_difference_as_percent_of_the_mean_size": null, "mean_absolute_difference_in_changes_between_members_as_percent_of_their_mean_size": null}}}, {"quantity": "the change in the gap once the lattice is free, in eV", "methods_and_checks": ["Plane-wave PAW calculations in VASP 6.6.1 (our patched build) of ordered supercells with the undoped lattice, on r²SCAN's structures (with rVV10 in a layered host), with no spin–orbit coupling. Our own script unfolds their bands onto the host's. None of these functionals has the carriers' dynamical screening, which narrows a real doped crystal's gap, and only the hybrid has part of their exchange. The gap's narrowing by carriers missed our check: for Si in β-Ga₂O₃ and Zn in GaAs, HSE06 gave only about 12% of that inferred from measurements, and the meta-GGAs about 5%. It missed our check on the differences between one host's dopants. The array's shape matters. For 147 dopants in two shapes of cell, scaled to one concentration, r²SCAN's change of gap differed by a median of 0.012 eV (28% of it), and for one in ten by over 0.04 eV, or more than its own size. The edges are the host's own, at Γ and at L, and each is the mean of any states that the dopant splits, at one k-point of the cell. Its own states, a split-off one or another valley may lie further into the gap. To that is added the undoped host's change of gap, in r²SCAN, under the strain that would free the doped cell."], "members": [{"member": "0.463% of the Ge sites (2.0×10²⁰ cm⁻³)", "note": "In r²SCAN and TASK other states lie between the host's edges, so the cell's own gap is narrower. In r²SCAN and TASK the undoped host has a valley further into the gap than the edge that is followed.", "r²SCAN": -0.007, "TASK": -0.008, "LAK": -0.008}, {"member": "0.781% of the Ge sites (3.4×10²⁰ cm⁻³)", "note": "In HSE06, r²SCAN and TASK other states lie between the host's edges, so the cell's own gap is narrower. In HSE06, r²SCAN and TASK the undoped host has a valley further into the gap than the edge that is followed.", "HSE06": -0.015, "r²SCAN": -0.016, "TASK": -0.018, "LAK": -0.017}, {"member": "1.56% of the Ge sites (6.8×10²⁰ cm⁻³)", "note": "In HSE06, r²SCAN and TASK other states lie between the host's edges, so the cell's own gap is narrower. In HSE06, r²SCAN and TASK the undoped host has a valley further into the gap than the edge that is followed.", "HSE06": -0.027, "r²SCAN": -0.028, "TASK": -0.03, "LAK": -0.031}, {"member": "1.85% of the Ge sites (8.1×10²⁰ cm⁻³)", "note": "In r²SCAN and TASK other states lie between the host's edges, so the cell's own gap is narrower. In HSE06, r²SCAN and TASK the undoped host has a valley further into the gap than the edge that is followed.", "HSE06": -0.037, "r²SCAN": -0.038, "TASK": -0.043, "LAK": -0.041}, {"member": "3.12% of the Ge sites (1.4×10²¹ cm⁻³)", "note": "In TASK other states lie between the host's edges, so the cell's own gap is narrower. In HSE06, r²SCAN and TASK the undoped host has a valley further into the gap than the edge that is followed.", "HSE06": -0.05, "r²SCAN": -0.053, "TASK": -0.058, "LAK": -0.058}], "agreement": {"margin": 0.01, "all methods": {"on_each_member's_sign": {"agree": 4, "disagree": 0, "too_close_to_tell": 1}, "on_each_pair's_order": {"agree": 8, "disagree": 0, "too_close_to_tell": 2}}, "TASK against r²SCAN": {"on_each_member's_sign": {"agree": 4, "disagree": 0, "too_close_to_tell": 1}, "on_each_pair's_order": {"agree": 8, "disagree": 0, "too_close_to_tell": 2}, "mean_difference": -0.003, "mean_absolute_difference_as_percent_of_the_mean_size": 10.6, "mean_absolute_difference_in_changes_between_members_as_percent_of_their_mean_size": 9.6}, "LAK against r²SCAN": {"on_each_member's_sign": {"agree": 4, "disagree": 0, "too_close_to_tell": 1}, "on_each_pair's_order": {"agree": 8, "disagree": 0, "too_close_to_tell": 2}, "mean_difference": -0.0026, "mean_absolute_difference_as_percent_of_the_mean_size": 9.2, "mean_absolute_difference_in_changes_between_members_as_percent_of_their_mean_size": 8.8}, "HSE06 against r²SCAN": {"on_each_member's_sign": {"agree": 4, "disagree": 0}, "on_each_pair's_order": {"agree": 5, "disagree": 0, "too_close_to_tell": 1}, "mean_difference": 0.0015, "mean_absolute_difference_as_percent_of_the_mean_size": 4.4, "mean_absolute_difference_in_changes_between_members_as_percent_of_their_mean_size": 5.0}}}, {"quantity": "the lattice's mean linear strain over the dopants' density, in Å³", "methods_and_checks": ["r²SCAN in VASP 6.6.1 (our patched build): the stress of an ordered supercell, relaxed at the undoped lattice, over the host's stiffness. Against measured lattices, for 17 dopants in Si, Ge, diamond, GaAs, GaSb and two oxides, the median error in the strain over the dopants' density was 0.25 Å³, or 9%, with every sign right, which passed our check. In those oxides, Nb's in SrTiO₃ was 1% too large, and Sn's in In₂O₃ 37% too small. It has no layered host."], "members": [{"member": "0.463% of the Ge sites (2.0×10²⁰ cm⁻³)", "note": "In r²SCAN and TASK other states lie between the host's edges, so the cell's own gap is narrower. In r²SCAN and TASK the undoped host has a valley further into the gap than the edge that is followed.", "r²SCAN": 3.62}, {"member": "0.781% of the Ge sites (3.4×10²⁰ cm⁻³)", "note": "In HSE06, r²SCAN and TASK other states lie between the host's edges, so the cell's own gap is narrower. In HSE06, r²SCAN and TASK the undoped host has a valley further into the gap than the edge that is followed.", "r²SCAN": 3.68}, {"member": "1.56% of the Ge sites (6.8×10²⁰ cm⁻³)", "note": "In HSE06, r²SCAN and TASK other states lie between the host's edges, so the cell's own gap is narrower. In HSE06, r²SCAN and TASK the undoped host has a valley further into the gap than the edge that is followed.", "r²SCAN": 3.68}, {"member": "1.85% of the Ge sites (8.1×10²⁰ cm⁻³)", "note": "In r²SCAN and TASK other states lie between the host's edges, so the cell's own gap is narrower. In HSE06, r²SCAN and TASK the undoped host has a valley further into the gap than the edge that is followed.", "r²SCAN": 3.75}, {"member": "3.12% of the Ge sites (1.4×10²¹ cm⁻³)", "note": "In TASK other states lie between the host's edges, so the cell's own gap is narrower. In HSE06, r²SCAN and TASK the undoped host has a valley further into the gap than the edge that is followed.", "r²SCAN": 3.67}]}]}